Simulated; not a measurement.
{"formula": "BiOI", "space_group": "P4/nmm", "property": "the gap and the moments in a hybrid functional", "method": {"name": "a hybrid functional, starting from the crystal as relaxed in r²SCAN+rVV10", "program": "dft", "settings": {"hybrid": "PBE0"}, "run_in": "PBE0", "as_run": ["The DFT code calculated the crystal as relaxed in r²SCAN+rVV10, with no atom moved, in PBE0, which has 25% exact exchange at every range, with the rest of exchange and correlation from PBE."], "in_general": "Bands and any moments are made self-consistent in the hybrid from the ground state's magnetic order, with atoms held and without spin–orbit coupling. The less a crystal screens, the more exact exchange it needs. In our tests against 125 nonmagnetic solids' measured gaps, HSE06 was mostly nearer where PBE0 gave under 5 eV, which averaged 0.5 too wide. PBE0 was nearer above. Beyond 6.5 eV both fell short. The DFT code gives the levels and the moments, and our own scripts find the band edges among them.", "caveats": ["Spin–orbit coupling, which is left out, may narrow this gap. In our tests on 266 insulators with bismuth, pooled over methods from PBE and r²SCAN to hybrids and G₀W₀, it took 0.45 eV off the gap in the median, and up to 1.7."]}, "notes": ["The DFT code calculated the crystal as relaxed in r²SCAN+rVV10, with no atom moved, in PBE0, which has 25% exact exchange at every range, with the rest of exchange and correlation from PBE."], "values": {"band_gap_by_PBE0_in_eV": 2.98}, "structure": {"origin_choice": 2, "cell": {"a": 3.99, "c": 9.239}, "sites": [["Bi", "2c", 0.25, 0.25, 0.1319], ["O", "2a", 0.75, 0.25, 0], ["I", "2c", 0.25, 0.25, 0.6689]], "relaxed_in": "r²SCAN+rVV10", "starting_structure": "a measured one from the Crystallography Open Database"}, "notes_on_the_results": {"notes": ["Band gap (PBE0): 2.98 eV, indirect, from a point near k = (0.42, 0, 0.5) to Z. The least direct gap is 3.29 eV, at Z. Spin–orbit coupling, which is left out, may narrow this gap. In our tests on 266 insulators with bismuth, pooled over methods from PBE and r²SCAN to hybrids and G₀W₀, it took 0.45 eV off the gap in the median, and up to 1.7. r²SCAN+rVV10's own gap is 1.90 eV, and its least direct gap is 2.18 eV. Here k is in the reciprocal axes of the conventional cell."]}, "run_times": {"this_calculation": ["PBE0 single point with band energies (6 atoms, 64 k-points, bands at 2 k-points): 24 s on 16 vCPUs (Intel Xeon)."]}}